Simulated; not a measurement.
{"formula": "YNi5P2", "space_group": "Immm", "property": "Bader charges", "method": {"name": "r²SCAN, with Bader's analysis of the density", "program": "our DFT code", "known_error": "In our tests on over 100 crystals, our DFT code's and VASP's mean charges of an element differed by 0.01 e in the median, and by about 0.3 e at most, in perchlorates, where our DFT code's match a calculation with all the electrons."}, "notes": ["A Bader charge is not an oxidation state: in a salt it's usually smaller, and in an alloy it also counts how the atoms share the space.", "Our own script averages the atoms' charges, and gives any maximum of the density on a bond between two like atoms of a non-metal or metalloid to those atoms.", "Electrons between the atoms, as in an electride, count as an atom's unless the density has a maximum there."], "caution": "The crystal's structure or ground state is in some doubt; see the notes after the results.", "structure": {"cell": {"a": 3.649, "b": 6.403, "c": 8.728}, "sites": [["Y", "2a", 0, 0, 0], ["Ni", "2d", 0.5, 0, 0.5], ["Ni", "8l", 0, 0.1891, 0.3467], ["P", "4j", 0.5, 0, 0.2536]], "relaxed_in": "r²SCAN", "starting_structure": "a calculated one from the Alexandria database"}, "values": {"mean_charges_e": {"Y": 1.76, "Ni": -0.08, "P": -0.68}, "mean_basin_volumes_Å3": {"Y": 14.0, "Ni": 11.9, "P": 14.3}}, "ground_state": {"method": "r²SCAN", "program": "our DFT code", "energy_above_hull_meV_per_atom": 9, "magnetic_order": "ferromagnetic", "kind_of_order_is_decided_in_this_method": false}, "notes_on_the_results": {"notes": ["The remaining notes are on the crystal's structure and ground state.", "The magnetic order is undecided, since the lowest states are too close to rank with confidence. DFT often gives a metal weak moments that the real one lacks, so this one's may not be real."]}, "run_times": {"this_property": ["Our DFT code, r²SCAN single point with Bader charges (8 atoms, 864 k-points, spin-polarised): 44 s on 16 vCPUs (AMD EPYC)."]}}